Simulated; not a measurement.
{"formula": "Ba6Rh2As", "space_group": "C2/m", "property": "relaxed structure and formation energy", "method": {"name": "r²SCAN+rVV10", "program": "dft"}, "notes": ["A learned potential took the relaxation's first steps, and DFT finished it. No distortion of lower symmetry was looked for, except any that an order of spins or orbitals brings, so the crystal may be unstable against one.", "The hull is built from a list of measured and predicted phases of these elements, in the same method. Most of those were relaxed by a learned potential and then loosely by DFT, which in a few left the potential's cell as it was.", "In our tests the cohesive energies of 22 transition metals missed by 0.4 eV per atom on average, and a compound carries its elements' errors in proportion.", "The states at the Fermi level are averaged over about 0.1 eV.", "A label such as Ba1 counts that element's sites, in the structure's order.", "The formation energy is relative to bcc Ba, fcc Rh and grey As."], "caution": "Some of these results are doubtful; see the notes after them.", "values": {"formation_energy_eV_per_atom": -0.487, "energy_above_hull_meV_per_atom": 29, "cohesive_energy_eV_per_atom": 3.61, "band_gap_eV": 0.0, "states_at_fermi_level_per_eV_per_atom": 0.49, "unenhanced_sommerfeld_coefficient_mJ_per_K2_per_mol_of_atoms": 1.15, "density_g_per_cm3": 5.5, "volume_Å3_per_atom": 37.03, "magnetic_order": "ferromagnetic", "kind_of_order_is_decided_in_this_method": false, "net_moment_μB_per_formula_unit": 0.37, "dimensions_of_bonding": 3, "is_polar": false, "nearest_neighbours_Å": {"Ba–Rh": 2.91, "Ba–As": 3.33}, "neighbours": {"Ba1": "3 Rh (2 at 3.09 and 1 at 3.81 Å), 1 As at 3.44 Å and 6 Ba at 3.83 to 3.94 Å", "Ba2": "3 Rh (1 at 2.91 and 2 at 3.46 Å), 1 As at 3.36 Å and 6 Ba (2 at 3.83, 3 at 3.84 and 1 at 3.94 Å)", "Ba3": "2 Rh at 3.15 and 3.42 Å, 2 As at 3.33 Å and 6 Ba (1 at 3.72, 4 at 3.83 and 1 at 4.05 Å)", "Rh": "8 Ba at 2.91 to 3.81 Å [distorted cube]", "As": "8 Ba (4 at 3.33, 2 at 3.36 and 2 at 3.44 Å) [AsBa₈ cube]"}, "lowest_mixture_of_other_formulas": [{"formula": "Ba3Rh", "space_group": "C2/m", "share_of_atoms": 0.596, "formation_energy_eV_per_atom": -0.191, "structure_is_by_analogy": true}, {"formula": "Ba20As13", "space_group": "Fdd2", "share_of_atoms": 0.282, "formation_energy_eV_per_atom": -1.345, "structure_is_from": "the Materials Project"}, {"formula": "Ba2Rh3", "space_group": "Cmce", "share_of_atoms": 0.122, "formation_energy_eV_per_atom": -0.186, "structure_is_from": "OQMD"}], "energy_above_that_mixture_meV_per_atom": 29}, "structure": {"cell": {"a": 17.283, "b": 5.279, "c": 7.773, "beta": 70.06}, "sites": [["Ba", "4i", 0.1702, 0, 0.1334], ["Ba", "4i", 0.1704, 0, 0.6267], ["Ba", "4i", 0.5002, 0, 0.7393], ["Rh", "4i", 0.3337, 0, 0.6578], ["As", "2a", 0, 0, 0]], "relaxed_in": "r²SCAN+rVV10", "before_relaxation": {"source": "a calculated one from the Alexandria database", "space_group": "C2/m", "cell": {"a": 19.746, "b": 4.687, "c": 9.122, "beta": 99.86}, "sites": [["Ba", "4i", 0.1649, 0, 0.116], ["Ba", "4i", 0.1746, 0, 0.5762], ["Ba", "4i", 0.4904, 0, 0.7539], ["Rh", "4i", 0.3367, 0, 0.6562], ["As", "2a", 0, 0, 0]]}}, "notes_on_the_results": {"notes": ["The crystal's relaxation moved far from the starting structure.", "The crystal's strongest bonds, judged by their lengths, formed layers before its relaxation, and now form a three-dimensional network. A bond that joins them, Ba–As, has shortened from 5.60 to 3.36 Å.", "Another structure of this formula, one from Alexandria in space group C2/m too but with its atoms arranged differently, lies 27 meV per atom above the crystal.", "The magnetic order is undecided, since a rougher run with opposed spins, which are slight within the atomic spheres, ended near or below parallel spins and wasn't followed up. DFT often gives a metal weak moments that the real one lacks, so this one's may not be real."], "on_the_method": {"known_error": "On compounds with a large volume per atom in our tests, it missed measured formation enthalpies by 0.06 eV per atom and volumes by 1.7% on average. Its competing phases and elements may have used any of our builds. Put on one zero, their energies agreed within 0.13 meV per atom in nine of ten, but about one magnetic run in fifty ended in another state."}}, "run_times": {"relaxation_and_ground_state": ["The learned potential PET-MAD, first guess at the structure, which DFT may not use (9 atoms): 12 s on 4 vCPUs (AMD EPYC).", "r²SCAN+rVV10 single point, 2 runs (9 atoms): 20 s (120 k-points, light settings) and 22 s (25 k-points, spin-polarised) on 4 vCPUs.", "r²SCAN+rVV10 single point, 8 runs (9 atoms, 120 k-points, spin-polarised, light settings): 10 to 29 s each on 16 vCPUs (AMD EPYC), summing to 2.5 min.", "r²SCAN+rVV10 relaxation, 5 runs (9 atoms): from 21 s (315 k-points, 4 steps) to 3.1 min (108 k-points, spin-polarised, 22 steps) on 16 vCPUs (AMD EPYC), summing to 8.6 min.", "r²SCAN+rVV10 single point with band energies (9 atoms, 315 k-points, bands at 216 k-points, spin-polarised): 2.2 min on 16 vCPUs (AMD EPYC).", "Together these used 3.6 vCPU-hours."]}}